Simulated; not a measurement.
{"subject": "A step of wet etching: the Si–Si bond of SiH₂(OH)–SiH₂SiH₃, attacked in water by peracetic acid, as an oxidant, with 3 further water molecules", "context": "The cluster is a free molecule that stands for one site of silicon, with no lattice to hold it. The etchant is met in mixtures of HF, H₂O₂ and acetic acid. Clusters and etchants are crossed systematically, so this needn't be a workable etch, and one step's rate isn't a film's etch rate.", "cluster_smiles": "O[SiH2:1][SiH2:2][SiH3]", "etchant_smiles": "[OH:3][O:4]C(C)=O", "numbered_atoms": "1 is the centre, 2 leaves it, and 3 or an atom like it attacks, and parts from 4. Protons on N, O, S and halogens are free to move, so the names are of the starting forms.", "total_charge": 0, "method": {"search": "A learned potential (OrbMol-v2), with a correction for the solvent that we fitted to DFT, searched at random for the complexes, intermediates and saddles, with protons passing directly or by way of the other molecules. It kept only paths on which the named etchant breaks the named bond, though a water may bind the centre too, and which leave the cluster's other bonds whole. So an attack by another of the molecules, on another bond or on a capping group may be faster. Most of that search ran on a quicker network that we taught to copy the potential, which then refined the lowest. All structures are closed shells, so no path by way of radicals, or of the solid's own electrons and holes, was searched.", "structures_and_vibrations": "B3LYP-D4 in PySCF, in a C-PCM continuum of water with SMD's radii (but at least 2 Å for metals), then converged the lowest candidates, followed each saddle downhill to both its ends by relaxations in short steps, and gave the vibrations, by differences of its forces. Its basis is def2-SVP on H to F, and def2-TZVP on heavier atoms without the main groups' f functions, with diffuse functions on N, chalcogens and halogens. Every structure, vibration and energy here is from DFT or beyond. ", "energies": "Final energies are single points by PySCF, in the def2-TZVPD basis with density fitting, in SMD's continuum of water at 25 °C, with SMD18's radii for Br and I and at least 2 Å for each metal. Elements past Kr have def2's scalar-relativistic core potentials, and there is no other relativity, no spin–orbit coupling and no counterpoise correction. The second continuum is C-PCM, with 1.2 times the van der Waals radii (1.32 Å for H, and at least 2.4 Å for metals) and no surface tensions. The values in a vacuum are on the same structures. There most ions with two or more negative charges don't bind their last electrons, which only the basis holds in. CCSD(T) is a composite estimate of its basis limit in a vacuum, with ωB97M-V's solvation energy added: Hartree–Fock in quadruple zeta, MP2's correlation extrapolated from triple and quadruple zeta (both by PySCF), and Psi4's DLPNO-CCSD(T) less its local MP2 in triple zeta, with its normal cut-offs, but for a tight one on pairs and looser ones on triples. The bases are jun-cc-pV(n+d)Z for H, B to F and Al to Cl, cc-pwCVnZ for the d block, and aug-cc-pwCVnZ less its highest diffuse shell for the heavier p block, with core potentials from Cu on. The d block's outer cores and the heavier p block's d shells are correlated, and other cores are frozen. On 14 small reactions of ours, the local approximation was 0.014 eV (0.6% of their mean size) from canonical CCSD(T) on average, and at most 0.04 eV (3%), and bound every complex a little too weakly.", "charges_and_bond_orders": "Charges, Wiberg's bond orders (both in intrinsic atomic orbitals) and frontier levels are ωB97M-V's in SMD. Atoms are numbered by their lines in that point's own structure, and angles are in degrees.", "free_energies": "A free energy adds to each method's energy the zero-point and thermal terms of a rigid rotor and harmonic oscillator, with Grimme's free-rotor entropy for soft modes, at 1 mol/L. Each state is the lowest arrangement that was found for it, with no symmetry number or entropy of conformers, so values are for one bond. Changes of conformer and of hydrogen bonds, the moves of protons away from an intermediate's centre or within the reactants' and products' complexes, and a metal's uptake of water are all taken to be fast.", "barriers_and_rates": "The barrier is the largest rise in free energy along the path, from the separate reactants, their complex, or any intermediate that is reached before that rise's top. B3LYP-D4, with estimated thermal terms, judges which minima off the path are so reached. But where such a minimum seemed deep enough to raise the barrier, and its way in lay within about 30 kJ/mol of that top, ωB97M-V at 25 °C settles it for all methods. Every method's barrier is along the path that is lowest by ωB97M-V, which needn't be its own lowest. Rates are Eyring's, with no tunnelling or recrossing. The continuum is that of pure water at 25 °C at every temperature, which is a rough stand-in for a hot or concentrated bath, and its own entropy is counted in the energy. Bringing molecules together costs a gas's entropy here, so a barrier from the separate reactants probably grows too fast with temperature, by roughly 15 kJ/mol in 100 K, and these rates give no reliable activation energy."}, "known_errors": "These calculations missed their check against measurements, in every method. On 31 measured rates of molecules in water, ωB97M-V's barriers are 13 kJ/mol (17%) off on average, which is over a hundredfold in rate. It orders 49 of 53 clearly different pairs of molecules' rates rightly, but its differences are about as far off as the measured ones are large. Against 19 etch rates of Si, Ge and their compounds, each taken as one site's barrier, it's 27 kJ/mol (30%) off, and orders only 16 of 21 clear pairs rightly, so it doesn't predict selectivities. Its 22 activation energies are 30 kJ/mol (51%) too low on average. No molecule tested an oxidation, fluoride's attack on Si, or any bond of Si or Ge but Si–O, and nothing tested HfO₂, ZrO₂, a low-k film or any III–V compound but AlN. For Si–Si and Si–H bonds, ωB97M-V's barriers are 4 kJ/mol (5%) off on average against five etch rates of silicon, in baths with no oxidant. In our oxidations by peroxides, ωB97M-V is on average 14 kJ/mol (about 12% of the barrier) above CCSD(T) at 100 highest saddles whose O–O is over 1.7 Å, by up to 49, but on average level with it at 292 shorter ones. So a barrier with a long O–O is probably too high, and its choice between two mechanisms with unlike O–O lengths is unreliable. The products' complex is the lowest oxidised form that was found, which may lie further steps beyond the last saddle. In our own tests, three new searches in place of the one, with an earlier and less thorough way of following them up, moved 102 barriers by 4 kJ/mol (6%) on average, 13 of them by over 10, and by at most 26. Converging and vibrating the structures again in a triple-zeta basis on every atom moved 21 smaller cases' barriers by 1.2 kJ/mol (1.4%) on average, and by at most 4. The forces leave out the grid's response. Adding it, on a finer grid, moved 34 structures' free energies by 0.3 kJ/mol on average (0.4% of a typical barrier), and by at most 3.", "separate_reactants": {"about": "The zero of every level is the cluster alone at 1 mol/L, and the etchant together with its waters at 1 mol/L, each in the continuum.", "cluster": {"centre": "Si2", "centre's_charge": 0.89, "centre's_neighbours": [{"atoms": "Si2–Si3", "group": "SiH₂(Si), which leaves", "length_ang": 2.351, "bond_order": 0.96, "charge": 0.15}, {"atoms": "Si2–O1", "group": "OH", "length_ang": 1.669, "bond_order": 0.74, "charge": -0.91, "hydrogen_bonds_accepted": 0, "angle_from_the_leaving_atom": 111}, {"atoms": "Si2–H6", "group": "H", "length_ang": 1.483, "bond_order": 0.93, "charge": -0.15, "angle_from_the_leaving_atom": 112}, {"atoms": "Si2–H7", "group": "H", "length_ang": 1.489, "bond_order": 0.9, "charge": -0.18, "angle_from_the_leaving_atom": 109}], "highest_filled_eV": -9.56, "lowest_empty_eV": 0.748}, "etchant_with_its_waters": {"molecules": "C₂H₄O₃ + 3 H₂O", "highest_filled_eV": -11.032}}, "mechanism": "oxidation in several steps", "lowest_path_found": [{"point": "the reactants' complex", "molecules": "C₂H₄O₃ + Si₃H₈O + 3 H₂O", "free_energy_at_25_C_kJ_per_mol": {"ωB97M-V": 18.4, "PBE0-D3(BJ)": 15.8, "r²SCAN-D4": 16.3, "LC-ωPBE-D3(BJ)": 17.7, "ωB97M-V in C-PCM": 26.5}, "energy_without_thermal_terms_by_ωB97M-V_kJ_per_mol": -40.4, "centre": "Si2", "centre's_charge": 0.87, "centre's_neighbours": [{"atoms": "Si2–Si3", "group": "SiH₂(Si), which leaves", "length_ang": 2.353, "bond_order": 0.96, "charge": 0.14}, {"atoms": "Si2–O1", "group": "OH", "length_ang": 1.663, "bond_order": 0.75, "charge": -0.9, "hydrogen_bonds_accepted": 1, "angle_from_the_leaving_atom": 112}, {"atoms": "Si2–H14", "group": "H", "length_ang": 1.489, "bond_order": 0.91, "charge": -0.17, "angle_from_the_leaving_atom": 110}, {"atoms": "Si2–H15", "group": "H", "length_ang": 1.485, "bond_order": 0.93, "charge": -0.15, "angle_from_the_leaving_atom": 111}]}, {"point": "saddle 1", "what": "Between the two ends of its descents, Si2–O5 forms, H21 moves from O5 to O12, H25 moves from O11 to O10 and H29 moves from O12 to O11.", "unstable_mode_per_cm": "568i", "that_mode_mostly_changes": ["O12–H29", "O11–H29"], "free_energy_at_25_C_kJ_per_mol": {"ωB97M-V": 74.0, "PBE0-D3(BJ)": 68.8, "r²SCAN-D4": 58.9, "LC-ωPBE-D3(BJ)": 74.8, "ωB97M-V in C-PCM": 81.1}, "energy_without_thermal_terms_by_ωB97M-V_kJ_per_mol": 13.9, "centre": "Si2", "centre's_charge": 0.89, "centre's_neighbours": [{"atoms": "Si2–Si3", "group": "SiH₂(Si), which leaves", "length_ang": 2.349, "bond_order": 0.94, "charge": 0.15}, {"atoms": "Si2–O1", "group": "OH", "length_ang": 1.71, "bond_order": 0.66, "charge": -0.88, "hydrogen_bonds_accepted": 1, "angle_from_the_leaving_atom": 118}, {"atoms": "Si2–O5", "group": "O(O)", "length_ang": 2.049, "bond_order": 0.28, "charge": -0.5, "hydrogen_bonds_accepted": 1, "angle_from_the_leaving_atom": 86}, {"atoms": "Si2–H14", "group": "H", "length_ang": 1.531, "bond_order": 0.82, "charge": -0.26, "angle_from_the_leaving_atom": 98}, {"atoms": "Si2–H15", "group": "H", "length_ang": 1.489, "bond_order": 0.89, "charge": -0.19, "angle_from_the_leaving_atom": 118}], "other_changing_bonds": [{"atoms": "O5–H21", "length_ang": 1.529, "bond_order": 0.18}, {"atoms": "O10–H25", "length_ang": 1.537, "bond_order": 0.19}, {"atoms": "O11–H25", "length_ang": 1.032, "bond_order": 0.65}, {"atoms": "O11–H29", "length_ang": 1.187, "bond_order": 0.44}, {"atoms": "O12–H21", "length_ang": 1.027, "bond_order": 0.65}, {"atoms": "O12–H29", "length_ang": 1.234, "bond_order": 0.4}]}, {"point": "intermediate 1", "what": "an adduct", "molecules": "Si₃C₂H₁₁O₄⁻ + H₃O⁺ + 2 H₂O", "free_energy_at_25_C_kJ_per_mol": {"ωB97M-V": 70.6, "PBE0-D3(BJ)": 67.6, "r²SCAN-D4": 60.3, "LC-ωPBE-D3(BJ)": 73.2, "ωB97M-V in C-PCM": 73.5}, "energy_without_thermal_terms_by_ωB97M-V_kJ_per_mol": 3.1, "centre": "Si2", "centre's_charge": 0.89, "centre's_neighbours": [{"atoms": "Si2–Si3", "group": "SiH₂(Si), which leaves", "length_ang": 2.348, "bond_order": 0.94, "charge": 0.15}, {"atoms": "Si2–O1", "group": "OH", "length_ang": 1.726, "bond_order": 0.63, "charge": -0.85, "hydrogen_bonds_accepted": 1, "angle_from_the_leaving_atom": 119}, {"atoms": "Si2–O5", "group": "O(O)", "length_ang": 2.008, "bond_order": 0.31, "charge": -0.52, "hydrogen_bonds_accepted": 1, "angle_from_the_leaving_atom": 87}, {"atoms": "Si2–H14", "group": "H", "length_ang": 1.532, "bond_order": 0.81, "charge": -0.26, "angle_from_the_leaving_atom": 97}, {"atoms": "Si2–H15", "group": "H", "length_ang": 1.49, "bond_order": 0.89, "charge": -0.19, "angle_from_the_leaving_atom": 119}]}, {"point": "saddle 2", "what": "Between the two ends of its descents, Si3–O5 forms, Si2–Si3 breaks and O5–O6 breaks.", "unstable_mode_per_cm": "413i", "that_mode_mostly_changes": ["O5–O6", "Si3–O5"], "free_energy_at_25_C_kJ_per_mol": {"ωB97M-V": 85.3, "PBE0-D3(BJ)": 75.4, "r²SCAN-D4": 44.9, "LC-ωPBE-D3(BJ)": 103.4, "ωB97M-V in C-PCM": 92.7}, "energy_without_thermal_terms_by_ωB97M-V_kJ_per_mol": 19.6, "centre": "Si2", "centre's_charge": 1.01, "centre's_neighbours": [{"atoms": "Si2–Si3", "group": "SiH₂(Si), which leaves", "length_ang": 2.43, "bond_order": 0.76, "charge": 0.13}, {"atoms": "Si2–O1", "group": "OH", "length_ang": 1.726, "bond_order": 0.62, "charge": -0.85, "hydrogen_bonds_accepted": 1, "angle_from_the_leaving_atom": 131}, {"atoms": "Si2–O5", "group": "O(O)", "length_ang": 1.788, "bond_order": 0.49, "charge": -0.54, "hydrogen_bonds_accepted": 1, "angle_from_the_leaving_atom": 77}, {"atoms": "Si2–H14", "group": "H", "length_ang": 1.491, "bond_order": 0.87, "charge": -0.21, "angle_from_the_leaving_atom": 116}, {"atoms": "Si2–H15", "group": "H", "length_ang": 1.535, "bond_order": 0.77, "charge": -0.26, "angle_from_the_leaving_atom": 87}], "other_changing_bonds": [{"atoms": "Si3–O5", "length_ang": 2.663, "bond_order": 0.12}, {"atoms": "O5–O6", "length_ang": 1.589, "bond_order": 0.79}]}, {"point": "the products' complex", "molecules": "Si₃H₈O₂ + C₂H₄O₂ + 3 H₂O", "free_energy_at_25_C_kJ_per_mol": {"ωB97M-V": -512.6, "PBE0-D3(BJ)": -488.4, "r²SCAN-D4": -497.3, "LC-ωPBE-D3(BJ)": -502.7, "ωB97M-V in C-PCM": -511.1}, "energy_without_thermal_terms_by_ωB97M-V_kJ_per_mol": -577.9, "centre": "Si2", "centre's_charge": 1.37, "centre's_neighbours": [{"atoms": "Si2–Si3", "group": "SiH₂(O)(Si), which leaves", "length_ang": 3.146, "bond_order": 0, "charge": 0.85}, {"atoms": "Si2–O1", "group": "OH", "length_ang": 1.646, "bond_order": 0.77, "charge": -0.9, "hydrogen_bonds_accepted": 1}, {"atoms": "Si2–O5", "group": "O(Si)", "length_ang": 1.639, "bond_order": 0.73, "charge": -1.01, "hydrogen_bonds_accepted": 0}, {"atoms": "Si2–H14", "group": "H", "length_ang": 1.478, "bond_order": 0.88, "charge": -0.2}, {"atoms": "Si2–H15", "group": "H", "length_ang": 1.477, "bond_order": 0.88, "charge": -0.19}], "imaginary_modes_counted_as_real_per_cm": ["10i"]}], "barrier": {"at_25_C_kJ_per_mol": {"ωB97M-V": 85.3, "PBE0-D3(BJ)": 75.4, "r²SCAN-D4": 60.3, "LC-ωPBE-D3(BJ)": 103.4, "ωB97M-V in C-PCM": 92.7}, "range_over_the_methods_kJ_per_mol": 43.1, "that_range_as_percent_of_ωB97M-V's_barrier": 51, "by_ωB97M-V_it_runs": "from the separate reactants to saddle 2", "its_parts_by_ωB97M-V_kJ_per_mol": {"energy_in_a_vacuum": 17.1, "the_continuum": 2.5, "zero_point_energy": 6.7, "thermal_enthalpy": -3.8, "minus_T_times_entropy": 62.7}, "the_same_rise_by_the_structures'_B3LYP-D4_kJ_per_mol": 75.8}, "rates": [{"celsius": 25, "barrier_by_ωB97M-V_kJ_per_mol": 85.3, "log10_of_the_rate_per_second_with_1_mol_per_L_of_etchant": {"ωB97M-V": -2.1, "PBE0-D3(BJ)": -0.4, "r²SCAN-D4": 2.2, "LC-ωPBE-D3(BJ)": -5.3, "ωB97M-V in C-PCM": -3.5}, "log10_of_the_dilute_rate_constant_from_the_separate_reactants_by_ωB97M-V_L_per_mol_s": -2.1}, {"celsius": 80, "barrier_by_ωB97M-V_kJ_per_mol": 96.7, "log10_of_the_rate_per_second_with_1_mol_per_L_of_etchant": {"ωB97M-V": -1.4, "PBE0-D3(BJ)": 0.0, "r²SCAN-D4": 2.3, "LC-ωPBE-D3(BJ)": -4.1, "ωB97M-V in C-PCM": -2.5}}], "net_reaction": {"about": "That bond's reaction with the neutral reagent, between separate molecules in the continuum with no explicit water, each at 1 mol/L but for water, which is pure. The path's own products may differ from these, as by taking up water. Against eight measured equilibria, ωB97M-V's net reactions are 28 kJ/mol (109%) too favourable for the four in which HF replaces a borate's OH, and 6 (47%) off on average for the rest.", "smiles": "CC(=O)OO + O[SiH2][SiH2][SiH3] >> CC(=O)O + O[SiH2]O[SiH2][SiH3]", "free_energy_at_25_C_kJ_per_mol": {"ωB97M-V": -526.7, "PBE0-D3(BJ)": -497.2, "r²SCAN-D4": -504.4, "LC-ωPBE-D3(BJ)": -516.0, "CCSD(T)": -532.9, "ωB97M-V in C-PCM": -527.2}, "energy_without_thermal_terms_by_ωB97M-V_kJ_per_mol": -535.6}, "other_saddles_or_held_points": {"about": "These are the structures' own B3LYP-D4 energies, with no thermal terms, above the reactants' complex. None is on the paths above.", "list": [{"between": ["the products' complex", "an adduct"], "is_a_saddle": true, "energy_kJ_per_mol": 46.4, "changing_bonds_ang": ["Si–Si 2.45", "Si–O 2.46", "O–O 1.67", "O–H 1.61"]}, {"between": ["the reactants' complex", "the products' complex"], "is_a_saddle": true, "energy_kJ_per_mol": 61.6, "changing_bonds_ang": ["Si–Si 2.44", "Si–O 1.84", "Si–O 2.67", "O–O 1.58"]}, {"between": ["the reactants' complex", "an adduct"], "is_a_saddle": true, "energy_kJ_per_mol": 81.7, "changing_bonds_ang": ["O–H 1.14", "Si–O 1.89", "O–H 1.29", "O–H 1.63"]}]}, "starts_in_the_search": 8310, "series": ["SiH₂(OH) bound to a larger piece of Si or SiGe, in which what changes is the group that leaves", "SiH₂(OH)–SiH₂SiH₃ with each etchant"], "structures_ang": {"the separate cluster": ["O -0.859 -1.556 -1.752", "Si -1.273 -1.316 -0.153", "Si 0.473 -0.283 1.036", "Si 1.061 1.743 0.005", "H -0.569 -0.792 -2.273", "H -1.575 -2.674 0.361", "H -2.504 -0.485 -0.049", "H 0.031 -0.023 2.435", "H 1.660 -1.181 1.081", "H -0.101 2.670 0.006", "H 1.463 1.496 -1.406", "H 2.194 2.401 0.709"], "the reactants' complex": ["O 0.399 2.657 0.160", "Si 1.644 2.090 1.105", "Si 1.837 -0.251 0.964", "Si 2.847 -0.931 -1.046", "O -2.645 0.330 -1.149", "O -2.358 -0.954 -0.588", "C -1.245 -1.521 -1.100", "C -1.075 -2.913 -0.575", "O -0.514 -0.969 -1.899", "O -2.153 1.860 0.877", "O 0.060 1.728 -2.301", "O -1.745 0.059 2.927", "H 0.322 2.330 -0.784", "H 2.934 2.725 0.713", "H 1.321 2.518 2.489", "H 2.682 -0.734 2.094", "H 0.490 -0.865 1.115", "H 2.423 -0.084 -2.188", "H 2.543 -2.352 -1.361", "H 4.323 -0.795 -0.902", "H -2.027 1.244 1.639", "H -1.489 -3.608 -1.324", "H -0.003 -3.120 -0.460", "H -1.605 -3.058 0.375", "H -1.255 2.216 0.685", "H -2.570 -0.276 3.312", "H -0.248 0.803 -2.174", "H 0.905 1.642 -2.768", "H -2.462 0.944 -0.350", "H -1.336 -0.717 2.513"], "saddle 1": ["O 1.395 0.525 1.531", "Si 1.691 1.071 -0.063", "Si 0.319 2.787 -0.894", "Si -1.025 3.508 0.893", "O 0.086 -0.173 -0.337", "O -0.039 -0.544 -1.706", "C 0.309 -1.817 -1.943", "C 0.156 -2.159 -3.395", "O 0.690 -2.592 -1.081", "O 1.048 -2.194 1.672", "O -1.404 -2.239 2.411", "O -2.143 -0.554 0.846", "H 1.970 0.951 2.183", "H 2.893 1.937 0.323", "H 2.382 0.183 -1.038", "H -0.585 2.390 -2.011", "H 1.094 3.975 -1.362", "H -1.903 2.407 1.377", "H -1.907 4.652 0.530", "H -0.179 3.939 2.040", "H -1.275 -0.346 0.339", "H -0.173 -1.298 -3.990", "H -0.576 -2.976 -3.484", "H 1.123 -2.528 -3.769", "H -0.397 -2.275 2.191", "H 1.227 -1.222 1.722", "H -1.486 -1.947 3.335", "H 0.934 -2.340 0.704", "H -1.818 -1.391 1.692", "H -2.407 0.271 1.286"], "intermediate 1": ["O 1.156 0.410 1.748", "Si 1.701 1.043 0.238", "Si 0.556 2.863 -0.706", "Si -1.016 3.592 0.881", "O 0.156 -0.105 -0.332", "O 0.302 -0.506 -1.691", "C 0.613 -1.796 -1.823", "C 0.750 -2.192 -3.260", "O 0.761 -2.562 -0.878", "O 0.576 -2.084 1.704", "O -1.898 -2.168 2.257", "O -2.433 -0.389 0.326", "H 1.637 0.764 2.512", "H 2.833 1.847 0.887", "H 2.544 0.195 -0.651", "H -0.176 2.558 -1.968", "H 1.458 4.020 -0.989", "H -1.741 4.820 0.452", "H -0.343 3.896 2.174", "H -2.035 2.538 1.143", "H -1.488 -0.224 0.061", "H 0.577 -1.346 -3.936", "H 0.028 -2.995 -3.470", "H 1.762 -2.596 -3.413", "H 0.629 -2.243 0.707", "H -0.427 -2.177 1.961", "H -2.315 -3.018 2.045", "H 0.812 -1.090 1.810", "H -2.221 -1.524 1.565", "H -2.756 0.467 0.645"], "saddle 2": ["O 0.693 1.711 -1.807", "Si -0.344 0.395 -2.222", "Si -2.603 -0.136 -1.501", "Si -3.160 -1.690 0.163", "O -0.101 -0.354 -0.616", "O 1.424 -0.421 -0.174", "C 1.686 -1.336 0.742", "C 0.636 -2.326 1.129", "O 2.817 -1.300 1.236", "O 3.625 1.378 1.131", "O 1.401 2.515 0.503", "O -0.486 1.201 1.665", "H 0.679 2.431 -2.456", "H 0.353 -0.659 -3.013", "H -0.990 1.184 -3.369", "H -3.244 1.168 -1.144", "H -3.265 -0.582 -2.767", "H -2.536 -3.011 -0.119", "H -2.688 -1.240 1.500", "H -4.632 -1.906 0.259", "H 3.449 0.409 1.182", "H -0.181 -1.799 1.644", "H 0.206 -2.800 0.236", "H 1.071 -3.077 1.799", "H 3.948 1.631 2.010", "H -1.340 1.659 1.704", "H 2.290 2.074 0.769", "H 1.170 2.205 -0.454", "H -0.551 0.588 0.896", "H 0.669 2.087 1.073"], "the products' complex": ["O -0.529 -2.096 0.945", "Si -1.732 -1.014 0.644", "Si -0.504 1.856 1.041", "Si -1.359 2.156 3.212", "O -1.137 0.487 0.361", "O -0.003 -0.769 -2.669", "C 0.303 0.416 -2.525", "C -0.438 1.537 -3.195", "O 1.302 0.820 -1.770", "O 1.810 -1.161 2.191", "O 0.822 -2.891 -1.224", "O 2.657 -0.956 -0.438", "H -0.040 -2.475 0.162", "H -2.562 -0.974 1.867", "H -2.499 -1.415 -0.552", "H -0.856 2.999 0.163", "H 0.975 1.747 1.103", "H -0.992 0.999 4.073", "H -0.787 3.391 3.812", "H -2.841 2.276 3.195", "H 0.535 -2.183 -1.855", "H -1.204 1.143 -3.873", "H -0.911 2.165 -2.423", "H 0.270 2.174 -3.747", "H 0.925 -1.477 1.902", "H 1.637 -0.371 2.724", "H 2.272 -1.813 -0.711", "H 0.665 -3.740 -1.664", "H 2.433 -0.901 0.522", "H 1.785 0.070 -1.271"]}, "run_times": ["search by a learned potential (OrbMol-v2) plus a model of solvation (30 atoms): 786 s on 32 vCPUs (AMD EPYC).", "convergence of saddles, with the descents to their ends, by B3LYP-D4 in C-PCM water, in PySCF, 6 runs (30 atoms): 394 to 1,675 s each on 8 vCPUs (AMD EPYC, Intel Xeon).", "relaxation of the lowest candidates by B3LYP-D4 in C-PCM water, in PySCF, 3 runs (30 atoms): 547 to 721 s each on 8 vCPUs (Intel Xeon).", "vibrations by B3LYP-D4 in C-PCM water, in PySCF, 5 runs (30 atoms): 554 to 884 s each on 32 vCPUs (AMD EPYC, Intel Xeon).", "def2-TZVPD single points in PySCF, in four functionals in SMD water, and in ωB97M-V also in C-PCM and a vacuum, 7 runs (30 atoms): 479 to 887 s each on 8 vCPUs (AMD EPYC).", "search by a learned potential (OrbMol-v2) plus a model of solvation, 3 runs (12 to 18 atoms): 78 to 634 s each on 16 vCPUs (AMD EPYC).", "relaxation of the lowest candidates by B3LYP-D4 in C-PCM water, in PySCF, 5 runs (8 to 18 atoms): 30 to 246 s each on 4 vCPUs (AMD EPYC).", "vibrations by B3LYP-D4 in C-PCM water, in PySCF, 4 runs (8 to 13 atoms): 50 to 263 s each on 4 vCPUs (AMD EPYC).", "vibrations by B3LYP-D4 in C-PCM water, in PySCF (18 atoms): 214 s on 16 vCPUs (AMD EPYC).", "search by a learned potential (OrbMol-v2) plus a model of solvation, 2 runs (8 to 9 atoms): 22 to 279 s each on 4 vCPUs (AMD EPYC).", "def2-TZVPD single points in PySCF, in four functionals in SMD water, and in ωB97M-V also in C-PCM and a vacuum, 5 runs (8 to 18 atoms): 44 to 325 s each on 4 vCPUs (AMD EPYC, Intel Xeon)."]}